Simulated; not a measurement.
{"film": "Rh", "face": "Rh(111)", "precursor": "RhCp(CO)2", "co_reactants": ["H2O"], "abbreviations": {"CpH": "cyclopentadiene, C5H6", "Cp": "cyclopentadienyl, C5H5"}, "about": "A calculated cycle of thermal atomic layer deposition (ALD), in growth on one face of the film itself, so it says nothing of nucleation on another material. Its values are calculated, and use a measurement only where they say so. The precursor and the process may never have been tried, and volatility wasn't calculated. * marks an adsorbed species, (g) a gas and (s) a solid. Formulas show which atoms are joined, and no multiple bonds.", "caveat": "In rev-vdW-DF2's tests of this slab with Cl, CO and an adatom, a finer k-mesh than the energies' moved an energy of adsorption by up to 0.01 eV (0.6%), a wider cell (where the site was the same) by 0.04 eV (2.1%), and more held layers by 0.06 eV (3.0%), where the percentages are of those energies' mean size. The clean slab has no moment in rev-vdW-DF2, but r²SCAN+rVV10 has a magnetic state that is 3 meV an atom lower, which isn't used.", "series": ["Thermal ALD on Rh(111) with H2O, in which the metal's precursor changes", "Thermal ALD on Rh(111) from RhCp(CO)2, in which the co-reactant changes", "Thermal ALD from RhCp(CO)2 and H2O, in which the film or its face changes"], "conditions": "RhCp(CO)2 at 10 Pa for 2 s, then H2O at 100 Pa for 10 s, each followed by 5 s in vacuum.", "method": {"slab": "The slab was cut from the crystal at rev-vdW-DF2's lattice (a = 3.811 Å), and is 6.6 Å thick, with its lowest 50% of atoms held.", "dft": "Plane-wave PAW DFT in our DFT code. Each adsorbed fragment and each step was calculated alone on a slab about 11 to 14 Å wide. Learned potentials proposed poses and paths, and rev-vdW-DF2 gave the structures and the adsorbates' harmonic vibrations. r²SCAN+rVV10, optB88-vdW and RPBE are single points on those. optB88-vdW is close kin to rev-vdW-DF2, so their agreement shows little. RPBE has no dispersion, and can leave a molecule unbound on those structures, which acts as a false barrier to its landing, so its kinetics means little for bulky precursors.", "network": "The steps were listed by rule: the loss of each ligand, the scissions of small fragments, chosen transfers of H and of ligands, and the ways to volatile products. A step outside that list may be faster. A metal complex or silane that any of our cycles doses is taken only in the pose in which it lands, even where a step makes it on the face. Some have a form that is lower by 0.2 to about 2 eV, so such a step can be far too slow. A larger ligand breaks down only by the one or two routes that a rough search with the learned potential PET-MAD found easiest, and takes H in one order. That choice matters: for one Ru precursor, adding other cycles' carbon fragments cut the growth 7 to 600 times, and the precursor's own deposition thousands of times.", "rates": "Harmonic transition-state theory, on the adsorbates' own modes less a saddle's lowest, with those under 50 cm⁻¹ raised to that, and ideal gases with their full entropy. There's no tunnelling, and equivalent paths count once. Diffusion and a molecule's landing in its adsorbed state are assumed to have no barrier. An atom joins or leaves a solid, with no barrier, as a bare adatom. On a flat face a lone one usually lies well above the solid, so the last ligand may leave more easily at a real step or island. A metal atom can also do so with one of the face's O, as at a kink, and in a further run with one halogen. Either can give etching, which may or may not be real. Where DFT's layers of a compound film's own elements, or of Al or Zn, gather into islands, atoms also pass straight between those and the solids, which can speed etching as well as growth, though a step's values are a lone adatom's. Other atoms first have to leave theirs.", "simulation": "Our own mean-field rate equations, with 15 sites a nm² and nothing fitted to measurements, ran from the clean face for up to 100 cycles. Residues can go on building up for thousands, so even a growth that isn't marked as still changing may later fall, or stop. By-products never return, one with a metal, Si or B but no C or H leaves no faster than its vapour pressure in that functional allows (where it isn't also a reactant, and the calculated solids and 100 Pa of O2 can make it up; RPBE's is often many powers of ten above the others', and can give false etching), and the face keeps its structure. In a cycle, residues stay on top and block the face, and a solid that their chemical potentials favour is only noted. The precursor was also run by itself, on the steps that all its cycles on this face share, and once more with its metal's carbides, nitrides, oxides and phosphides free to grow and one atomic layer of the film within reach. Any carbon of its own can also become graphite, with no barrier, in a third such run, and in no other. In those three its own O, and its N except on a nitride, are crowded as its other fragments are. No other solid has a surface of its own, so the model can miss the growth of an oxide that ends a real window. The cycles ended sooner only where they repeated exactly, or were very slow to integrate. Any others are marked as still changing if their deposit varied by over 5% plus 0.005 atoms a nm² in the last 30, unless they swing. A swing's mean can depend on the time steps. Bare foreign adatoms that are under 1e-20 a site name no solid, unless the face also holds islands of them, or bare carbon chains.", "crowding": "A fragment's binding weakens as in DFT's layers of it, or of one with the same two or more atoms other than H, and steeply beyond the densest, which a small cell can make too sharp for a large ligand. Any other, and NH3, is raised by the layer's spreading pressure times its van der Waals footprint, and if it's volatile by at most its binding. Any attraction in DFT's layers is left out, unless single atoms gather into islands. A gas with a calculated vapour pressure counts as volatile above 1e-4 Pa, a sharp switch that can itself start or stop the growth. Only this cycle's own layers lend their curves, so another cycle on this face may crowd the same fragment differently. A molecule that may lie on top of the layer takes almost no room, so one that evaporates slowly can pile up past a layer. A metal complex's saddle is raised as its reactants are, and any other by the mean of its two sides. There are no hydrogen bonds between unlike species, so NH3 and H2O are hindered too much. In 5678 of our rev-vdW-DF2 calculations of a fragment or a saddle in a layer of another, made after this rule was chosen, the mean rise was 0.52 eV, and 0.80 eV by this rule, whose mean error was 0.50 eV (77% of the rises' mean size). 40% of those layers were of O, CO, Cl or F, and 75% on pure metals. A full layer can jam, since a step's products need their whole size in it, which can give a false lack of growth. Growth can be very sensitive to those sizes: making one residue 7% smaller cut one cycle's a hundredfold, and giving fragments that differ only in H their own sizes, in place of one, moved some onsets by over 200 K, in several functionals alike. The model also assumes that H crowds only H, that bare metal atoms crowd only each other, that a co-reactant's own O, N, halogen, Si, B, Al or Zn species crowd only each other (but for O beside a halide or oxide precursor), and that all the rest crowd each other. In DFT's layers those groups do crowd each other. The assumption stands in for a real layer's defects and for reactions on top of it, so the groups' amounts can add up to more than a real face holds. One further run has a single group. Where a layer was calculated in two cells, and its lone fragment binds more strongly in the wider one than in the narrower, that gain counts as part of the crowding here, also for the fragments that take its curve, and so isn't in the printed steps."}, "checks_against_measurements": ["This model missed our pass mark against published processes (70% of each outcome right, and temperatures within 50 K, better than guessing their median and 75% in order). So did an earlier version, whose cases guided its changes. It ran at its own doses, on flat faces, and is fitted to no case, but wasn't built blind to any. Growth counted, self-limited or not, at any temperature that the paper tried, unless one foreign solid stayed favoured. The figures are rev-vdW-DF2's. Its new cases are too few for a pass. Of 6 processes that grew the metal, it grew it in 3, but all of those are just old cases with one more dose. In 6 that grew an oxide or a nitride, it grew no metal, but nothing else either. For 7 precursors, its temperatures of decomposition were a mean 219 K from the published ones (42% of the absolute temperature; +162 K with its sign), or 120 K (23%; +40 K) if their carbon can become graphite, against 85 K for guessing their median. Many of the published ones are only upper bounds, and one is disputed. On the old cases, which are no test of the changes, it grew the metal in 19 of the 24 that did (RPBE in 4, and rev-vdW-DF2 in 2 if every adsorbate crowds every other), and wrongly in 3 of the 11 that didn't. It was off by 78 K (16%; +58 K) in 18 lowest reported temperatures of growth, against 47 K for guessing, and by 267 K (50%; +255 K) in 8 of decomposition, or 126 K (24%; +37 K) with graphite, against 86 K. Temperatures outside 50 to 650 °C count as those ends, and without graphite 9 of the 15 precursors didn't decompose below 650 °C. Most of the processes that grew the metal burn the ligands of Ru, Rh or Ir, and none confirms the model's growth from a chloride, or of a silicide or an aluminide.", "Against the tabulated enthalpies of 26 whole reactions of 12 precursors (halides, carbonyls and RuO₄), for each molecule of precursor, the mean absolute error was 1.57 eV (47% of the mean size) in rev-vdW-DF2, 1.59 (47%) in r²SCAN+rVV10, 1.94 (57%) in optB88-vdW and 1.76 (52%) in RPBE. Every one was too far uphill in every method, so the methods' spread doesn't show this error. VASP repeated three of them in all but RPBE, and was a further 0.05 to 0.36 eV uphill (2% to 13% of the error). In rev-vdW-DF2, 93 differences between them of over 0.3 eV (5.1 on average) were 15% off, and 95% had the right sign. So rev-vdW-DF2 missed our pass mark (0.5 eV and 15%). For 3 that burn two precursors' ligands, the mean absolute error was 5.53 eV (8.9% of the mean size) in rev-vdW-DF2, 4.46 (7.1%) in r²SCAN+rVV10, 5.67 (9.1%) in optB88-vdW and 4.88 (7.8%) in RPBE. So rev-vdW-DF2 missed our pass mark (the same).", "Against 15 barriers of small molecules on Ru, Rh, Ir and NiAl, derived from measurements (three are those of functionals that match molecular beams, one of them RPBE), the mean absolute error was 0.41 eV (46% of the mean size) in rev-vdW-DF2, 0.50 (55%) in r²SCAN+rVV10, 0.35 (39%) in optB88-vdW and 0.16 (18%) in RPBE. On average rev-vdW-DF2 put the 7 from the gas 0.56 eV (77%) too low, the 5 splittings on the surface 0.29 eV (31%) too low and the 3 recombinations 0.28 eV (22%) too high. In rev-vdW-DF2, 29 differences between them of over 0.2 eV (0.87 on average) were 58% off, and 86% had the right sign. So rev-vdW-DF2 missed our pass mark (0.2 eV and 25%, with differences under 50% off and 85% right in sign). RPBE met it. Trends between faces are barely tested. No measured case had a halogen, a precursor or a large ligand, or was on Mo or a silicide.", "Against 9 binding energies of H, O and small molecules on Ru, Rh and Ir, derived from measurements, the mean absolute error was 0.33 eV (29% of the mean size) in rev-vdW-DF2, 0.49 (43%) in r²SCAN+rVV10, 0.33 (29%) in optB88-vdW and 0.29 (25%) in RPBE. In rev-vdW-DF2, all of them were too strong. RPBE's error is mostly that of NH₃ and two alkanes, which it binds too weakly or not at all. In rev-vdW-DF2, 7 differences between them of over 0.2 eV (0.61 on average) were 25% off, and 100% had the right sign. So rev-vdW-DF2 missed our pass mark (0.2 eV and 25%, with differences under 50% off and 85% right in sign). Trends between faces are barely tested. No measured case had a halogen, a precursor or a large ligand, or was on Mo or a compound."], "this_network": {"fragments": 66, "steps": {"with a saddle": 94, "with an estimated top": 2}, "layers": 12}, "how_steps_are_given": "Each functional's list is the reaction energy and the barrier (electronic, in eV), and log10 of the rate constant per second at 200, 300 and 400 °C. All are for the bare face, and count from reactants that lie apart, so crowding changes them. A rate is the constant times each reactant's coverage, and a landing's is for one site at its dose's pressure. The bonds and the prefactor are rev-vdW-DF2's, and the prefactor goes with the electronic barrier at 300 °C. The lists of fastest steps rank only scissions, chosen transfers and desorption, and not additions or most other reverse steps, which may be faster.", "cycle": {"simulation": "rev-vdW-DF2's at 400 °C", "outcome": "self-limited growth, with solid C favoured", "its mean cycle's balance for each Rh atom, to two figures, without traces but with side reactions, which an endless supply of gas can make huge": "RhCp(CO)2(g) + 7.8 H2O(g) → Rh(s) + 0.056 CpH(g) + 3.1 CO2(g) + 3.6 CO(g) + 10 H2(g)", "route": "One closed route along that cycle's net flows, for one unit of Rh. Others run beside it, so its net reaction needn't be the balance.", "net": {"reaction": "RhCp(CO)2(g) + 5 H2O(g) → Rh(s) + 7 CO(g) + 15/2 H2(g)", "electronic energy, and free energy at 200, 300 and 400 °C with each gas at 1 bar, in eV": {"rev-vdW-DF2": [9.11, 2.04, 0.92, -0.22], "r²SCAN+rVV10": [10.05, 2.98, 1.86, 0.73], "optB88-vdW": [8.45, 1.38, 0.26, -0.87], "RPBE": [8.44, 1.37, 0.25, -0.88]}, "agreement": "The functionals agree on the sign at 300 °C, where they differ by up to 1.61 eV, or 196% of its mean size.", "by_other_methods": {"about": "Enthalpy at 298 K, partly from measurement. The gases and the solid's free atoms are in each method, in Gaussians, with rev-vdW-DF2's vibrations. The atoms condense by their elements' measured enthalpies of sublimation (CRC Handbook, 2000), and a compound forms from its elements in rev-vdW-DF2. It has no spin–orbit coupling, whose lowering of a heavy atom would put deposition further downhill. No rate or simulation uses it. Against the tabulated enthalpies of 12 reductions of gaseous halides and oxides by H₂, the mean absolute error was 0.46 eV (20% of the mean size) in ωB97M-V, 0.55 (23%) in ωB97M(2) and 0.35 (15%) in CCSD(T). So ωB97M-V missed our pass mark (0.5 eV and 15%). On the 26 reactions by which the slabs' methods were checked, the mean absolute error was 0.72 eV (21% of the mean size) in ωB97M-V, 0.85 (25%) in ωB97M(2) and 0.32 (9.4%) in CCSD(T). On the 3 that burn ligands, the mean absolute error was 1.68 eV (2.7% of the mean size) in ωB97M-V, 1.68 (2.7%) in ωB97M(2) and 0.32 (2.1%) in CCSD(T) (on the 1 that gave a value). No scored case had Rh or Ir.", "enthalpy_at_25_°C_eV": {"CCSD(T)": 6.1, "ωB97M-V": 5.88, "ωB97M(2)": 6.43}}}, "doses": [{"dose": "RhCp(CO)2", "sum": "RhCp(CO)2(g) → Rh(s) + CCHCHCHC* + 2 CO(g) + H2(g)", "steps": [{"step": "RhCp(CO)2(g) → RhCp(CO)2*", "rev-vdW-DF2": [-3.17, 0.0, 3.7, 3.7, 3.7], "r²SCAN+rVV10": [-3.64, 0.0, 3.7, 3.7, 3.7], "optB88-vdW": [-3.18, 0.0, 3.7, 3.7, 3.7], "RPBE": [-1.42, 0.0, 3.7, 3.7, 3.7]}, {"step": "RhCp(CO)2* → RhCp(CO)* + CO*", "rev-vdW-DF2": [-0.6, 0.05, 12.2, 12.3, 12.4], "r²SCAN+rVV10": [-0.75, 0.04, 12.3, 12.4, 12.5], "optB88-vdW": [-0.46, 0.05, 12.2, 12.3, 12.4], "RPBE": [-0.03, 0.03, 12.4, 12.5, 12.5], "bonds_at_the_saddle": "Rh–C 2.53 Å", "log10_prefactor": 12.8}, {"step": "RhCp(CO)* → Rh(Cp)* + CO*", "rev-vdW-DF2": [0.0, 0.23, 10.4, 11.0, 11.4], "r²SCAN+rVV10": [0.11, 0.31, 9.5, 10.3, 10.8], "optB88-vdW": [-0.04, 0.14, 11.4, 11.8, 12.1], "RPBE": [-0.66, 0.0, 13.0, 13.1, 13.1], "bonds_at_the_saddle": "Rh–C 2.68 Å", "log10_prefactor": 13.0}, {"step": "Rh(Cp)* → Rh* + (Cp)*", "note": "Its top is the highest of several saddles.", "rev-vdW-DF2": [0.07, 0.71, 4.7, 5.9, 6.7], "r²SCAN+rVV10": [0.01, 0.66, 5.2, 6.3, 7.1], "optB88-vdW": [0.13, 0.76, 4.1, 5.4, 6.3], "RPBE": [0.69, 1.3, -1.6, 0.7, 2.3], "bonds_at_the_saddle": "Rh–C 2.08 Å", "log10_prefactor": 12.1}, {"step": "(Cp)* → cyclo[CCHCHCHCH]* + H*", "rev-vdW-DF2": [0.69, 1.13, 2.8, 4.7, 6.0], "r²SCAN+rVV10": [0.66, 1.16, 2.6, 4.5, 5.9], "optB88-vdW": [0.74, 1.19, 2.3, 4.2, 5.6], "RPBE": [0.74, 1.19, 2.3, 4.2, 5.6], "bonds_at_the_saddle": "C–H 1.71 Å", "log10_prefactor": 14.7}, {"step": "cyclo[CCHCHCHCH]* → CHCHCHCHC*", "rev-vdW-DF2": [-0.57, 0.85, 4.3, 5.8, 6.9], "r²SCAN+rVV10": [-0.67, 0.87, 4.1, 5.6, 6.7], "optB88-vdW": [-0.51, 0.9, 3.8, 5.4, 6.5], "RPBE": [-0.5, 0.89, 3.9, 5.4, 6.6], "bonds_at_the_saddle": "C–C 1.98 Å", "log10_prefactor": 13.3}, {"step": "CHCHCHCHC* → CCHCHCHC* + H*", "rev-vdW-DF2": [-0.23, 0.39, 10.6, 11.1, 11.6], "r²SCAN+rVV10": [-0.3, 0.35, 11.0, 11.5, 11.9], "optB88-vdW": [-0.21, 0.42, 10.2, 10.8, 11.3], "RPBE": [-0.27, 0.37, 10.8, 11.3, 11.7], "bonds_at_the_saddle": "C–H 1.50 Å", "log10_prefactor": 14.5}, {"step": "CO* → CO(g)", "times": "2", "rev-vdW-DF2": [2.1, 2.1, -5.7, -1.9, 0.7], "r²SCAN+rVV10": [2.3, 2.3, -7.8, -3.7, -0.8], "optB88-vdW": [2.0, 2.0, -4.6, -1.0, 1.5], "RPBE": [1.58, 1.58, -0.2, 2.7, 4.6], "log10_prefactor": 16.6}, {"step": "2 H* → H2*, with no saddle by assumption", "note": "Many starts of H2* fell apart as they relaxed on the learned potential PET-MAD, so the simulation lets it split and rejoin with no saddle, beside any path that has one. DFT didn't test that.", "reaction_energy_eV": {"rev-vdW-DF2": 0.57, "r²SCAN+rVV10": 0.62, "optB88-vdW": 0.53, "RPBE": 0.53}}, {"step": "H2* → H2(g)", "rev-vdW-DF2": [0.47, 0.47, 9.4, 10.2, 10.7], "r²SCAN+rVV10": [0.65, 0.65, 7.4, 8.6, 9.3], "optB88-vdW": [0.39, 0.39, 10.3, 10.9, 11.3], "RPBE": [0.22, 0.22, 12.0, 12.3, 12.6], "log10_prefactor": 14.3}, {"step": "Rh* → Rh(s)", "reaction_energy_eV": {"rev-vdW-DF2": -1.55, "r²SCAN+rVV10": -1.62, "optB88-vdW": -1.47, "RPBE": -1.36}}]}, {"dose": "H2O", "sum": "CCHCHCHC* + 5 H2O(g) → 5 CO(g) + 13/2 H2(g)", "steps": [{"step": "CCHCHCHC* → CHCHCHC* + C*", "rev-vdW-DF2": [0.58, 1.68, -4.7, -1.6, 0.5], "r²SCAN+rVV10": [0.44, 1.68, -4.7, -1.7, 0.5], "optB88-vdW": [0.71, 1.69, -4.8, -1.8, 0.4], "RPBE": [0.76, 1.72, -5.2, -2.0, 0.2], "bonds_at_the_saddle": "C–C 2.31 Å", "log10_prefactor": 13.1}, {"step": "CHCHCHC* → CCHCHC* + H*", "rev-vdW-DF2": [-0.25, 0.33, 10.8, 11.2, 11.5], "r²SCAN+rVV10": [-0.31, 0.3, 11.0, 11.4, 11.7], "optB88-vdW": [-0.21, 0.38, 10.2, 10.7, 11.1], "RPBE": [-0.23, 0.36, 10.4, 10.9, 11.3], "bonds_at_the_saddle": "C–H 1.57 Å", "log10_prefactor": 14.1}, {"step": "CCHCHC* → CHCHC* + C*", "rev-vdW-DF2": [0.54, 1.53, -2.7, 0.0, 2.0], "r²SCAN+rVV10": [0.39, 1.54, -2.8, 0.0, 1.9], "optB88-vdW": [0.56, 1.56, -3.1, -0.3, 1.7], "RPBE": [0.59, 1.58, -3.3, -0.4, 1.6], "bonds_at_the_saddle": "C–C 2.08 Å", "log10_prefactor": 13.5}, {"step": "CHCHC* → CHC* + CH*", "rev-vdW-DF2": [-0.07, 1.14, 2.0, 4.1, 5.5], "r²SCAN+rVV10": [-0.16, 1.19, 1.5, 3.6, 5.1], "optB88-vdW": [0.0, 1.17, 1.7, 3.8, 5.2], "RPBE": [-0.01, 1.18, 1.6, 3.7, 5.2], "bonds_at_the_saddle": "C–C 2.00 Å", "log10_prefactor": 14.1}, {"step": "H2O(g) → H2O*", "times": "5", "rev-vdW-DF2": [-0.5, 0.0, 5.3, 5.2, 5.2], "r²SCAN+rVV10": [-0.64, 0.0, 5.3, 5.2, 5.2], "optB88-vdW": [-0.51, 0.0, 5.3, 5.2, 5.2], "RPBE": [-0.08, 0.0, 3.7, 3.8, 3.9]}, {"step": "CHC* → CH* + C*", "rev-vdW-DF2": [-0.45, 0.87, 3.6, 5.2, 6.3], "r²SCAN+rVV10": [-0.57, 0.85, 3.9, 5.4, 6.5], "optB88-vdW": [-0.45, 0.86, 3.7, 5.2, 6.3], "RPBE": [-0.42, 0.87, 3.6, 5.1, 6.3], "bonds_at_the_saddle": "C–C 2.29 Å", "log10_prefactor": 12.8}, {"step": "CH* → C* + H*", "times": "2", "rev-vdW-DF2": [0.28, 1.03, 3.5, 5.2, 6.4], "r²SCAN+rVV10": [0.17, 0.98, 3.9, 5.6, 6.8], "optB88-vdW": [0.35, 1.09, 2.8, 4.6, 5.9], "RPBE": [0.37, 1.1, 2.7, 4.5, 5.9], "bonds_at_the_saddle": "C–H 1.61 Å", "log10_prefactor": 14.2}, {"step": "2 H* → H2*, with no saddle by assumption", "times": "13/2", "values": "as above"}, {"step": "H2* → H2(g)", "times": "13/2", "values": "as above"}, {"step": "CO* → CO(g)", "times": "5", "values": "as above"}, {"step": "H2O* + O* → 2 OH*", "times": "5", "rev-vdW-DF2": [0.26, 0.37, 8.8, 9.2, 9.6], "r²SCAN+rVV10": [0.11, 0.37, 8.7, 9.2, 9.5], "optB88-vdW": [0.26, 0.38, 8.7, 9.2, 9.5], "RPBE": [0.53, 0.53, 6.8, 7.7, 8.5], "bonds_at_the_saddle": "O–H 1.32 Å, H–O 1.14 Å", "log10_prefactor": 12.5}, {"step": "OH* → H* + O*", "times": "10", "rev-vdW-DF2": [-0.29, 1.0, 4.3, 5.8, 6.9], "r²SCAN+rVV10": [-0.29, 1.11, 3.1, 4.8, 6.1], "optB88-vdW": [-0.25, 1.05, 3.8, 5.4, 6.6], "RPBE": [-0.3, 0.97, 4.6, 6.1, 7.1], "bonds_at_the_saddle": "O–H 1.36 Å", "log10_prefactor": 14.6}, {"step": "C* + O* → CO*", "times": "5", "rev-vdW-DF2": [-0.96, 1.84, -6.1, -2.7, -0.3], "r²SCAN+rVV10": [-0.79, 2.03, -8.2, -4.4, -1.8], "optB88-vdW": [-1.0, 1.84, -6.1, -2.7, -0.3], "RPBE": [-1.24, 1.8, -5.7, -2.4, 0.0], "bonds_at_the_saddle": "C–O 1.86 Å", "log10_prefactor": 13.5}]}]}, "competing_reactions": {"fastest_steps_of_each_reactant_and_ligand": {"RhCp(CO)2*": [{"step": "RhCp(CO)2* → RhCp(CO)* + CO*", "values": "as above"}, {"step": "RhCp(CO)2* → Rh(cyclo[CCHCHCHCH])(CO)2* + H*", "rev-vdW-DF2": [-0.88, 0.53, 8.7, 9.4, 9.8], "r²SCAN+rVV10": [-1.12, 0.44, 9.7, 10.2, 10.5], "optB88-vdW": [-0.66, 0.75, 6.4, 7.4, 8.2], "RPBE": [-0.12, 1.17, 2.0, 3.8, 5.1], "bonds_at_the_saddle": "C–H 1.58 Å", "log10_prefactor": 14.0}, {"step": "RhCp(CO)2* → Rh(CO)2* + (Cp)*", "note": "Its top is the highest of several saddles.", "rev-vdW-DF2": [-0.84, 0.44, 8.4, 9.1, 9.6], "r²SCAN+rVV10": [-1.05, 0.42, 8.6, 9.3, 9.8], "optB88-vdW": [-0.68, 0.44, 8.4, 9.2, 9.7], "RPBE": [-0.24, 0.63, 6.4, 7.5, 8.2], "bonds_at_the_saddle": "Rh–C 2.20 Å", "log10_prefactor": 13.0}, {"step": "RhCp(CO)2* → RhCp(CO)2(g)", "rev-vdW-DF2": [3.17, 3.17, -15.2, -9.4, -5.4], "r²SCAN+rVV10": [3.64, 3.64, -20.1, -13.5, -8.9], "optB88-vdW": [3.18, 3.18, -15.2, -9.4, -5.4], "RPBE": [1.42, 1.42, 3.6, 6.1, 7.8], "log10_prefactor": 18.5}], "H2O*": [{"step": "H2O* → H2O(g)", "rev-vdW-DF2": [0.5, 0.5, 10.1, 10.8, 11.3], "r²SCAN+rVV10": [0.64, 0.64, 8.6, 9.6, 10.2], "optB88-vdW": [0.51, 0.51, 10.0, 10.7, 11.2], "RPBE": [0.08, 0.08, 13.0, 13.1, 13.1], "log10_prefactor": 15.2}, {"step": "H2O* + O* → 2 OH*", "values": "as above"}, {"step": "H2O* → OH* + H*", "rev-vdW-DF2": [-0.03, 0.92, 4.4, 5.8, 6.7], "r²SCAN+rVV10": [-0.17, 0.97, 3.9, 5.4, 6.4], "optB88-vdW": [0.01, 0.95, 4.1, 5.5, 6.5], "RPBE": [0.24, 1.01, 3.5, 5.0, 6.1], "bonds_at_the_saddle": "O–H 1.53 Å", "log10_prefactor": 13.9}], "(Cp)*": [{"step": "(Cp)* → cyclo[CCHCHCHCH]* + H*", "values": "as above"}, {"step": "(Cp)* → CHCHCHCHCH*", "rev-vdW-DF2": [0.36, 1.14, 1.6, 3.6, 5.0], "r²SCAN+rVV10": [0.31, 1.17, 1.3, 3.3, 4.8], "optB88-vdW": [0.44, 1.2, 0.9, 3.0, 4.5], "RPBE": [0.47, 1.23, 0.6, 2.8, 4.3], "bonds_at_the_saddle": "C–C 1.99 Å", "log10_prefactor": 13.6}], "CO*": [{"step": "CO* → CO(g)", "values": "as above"}, {"step": "CO* → C* + O*", "rev-vdW-DF2": [0.96, 2.8, -16.9, -11.8, -8.2], "r²SCAN+rVV10": [0.79, 2.83, -17.2, -12.1, -8.4], "optB88-vdW": [1.0, 2.84, -17.4, -12.2, -8.5], "RPBE": [1.24, 3.04, -19.5, -13.9, -10.0], "bonds_at_the_saddle": "C–O 1.86 Å", "log10_prefactor": 12.8}]}, "the_precursor_alone": {"about": "One dose and purge of the precursor on the clean face at 400 °C, in rev-vdW-DF2's simulation.", "gases_given_off_less_taken_up_per_nm2": {"CO(g)": 8.8, "RhCp(CO)2(g)": -4.4, "H2(g)": 3.8, "CpH(g)": 0.42, "C2H2(g)": 0.018}, "left_on_each_nm2": {"CCHCHCHC*": 3.7, "CCHCHC*": 0.29}, "one_of_its_routes": "RhCp(CO)2(g) → Rh(s) + CCHCHCHC* + 2 CO(g) + H2(g)", "steps": [{"step": "RhCp(CO)2(g) → RhCp(CO)2*", "values": "as above"}, {"step": "RhCp(CO)2* → RhCp(CO)* + CO*", "values": "as above"}, {"step": "RhCp(CO)* → Rh(Cp)* + CO*", "values": "as above"}, {"step": "Rh(Cp)* → Rh* + (Cp)*", "values": "as above"}, {"step": "(Cp)* → cyclo[CCHCHCHCH]* + H*", "values": "as above"}, {"step": "cyclo[CCHCHCHCH]* → CHCHCHCHC*", "values": "as above"}, {"step": "CHCHCHCHC* → CCHCHCHC* + H*", "values": "as above"}, {"step": "CO* → CO(g)", "times": "2", "values": "as above"}, {"step": "2 H* → H2*, with no saddle by assumption", "values": "as above"}, {"step": "H2* → H2(g)", "values": "as above"}, {"step": "Rh* → Rh(s)", "values": "as above"}]}, "by_thermodynamics": {"about": "Each reactant's most favourable overall reaction by itself or with the film, whatever its rate, among the calculated solids and this network's gases, by rev-vdW-DF2's free energy at 300 °C.", "RhCp(CO)2": {"reaction": "RhCp(CO)2(g) → Rh(s) + 19/4 C(s) + CO2(g) + 5/4 CH4(g)", "electronic energy, and free energy at 200, 300 and 400 °C with each gas at 1 bar, in eV": {"rev-vdW-DF2": [-3.49, -3.92, -4.01, -4.08], "r²SCAN+rVV10": [-3.61, -4.04, -4.12, -4.2], "optB88-vdW": [-3.52, -3.95, -4.04, -4.11], "RPBE": [-2.49, -2.91, -3.0, -3.07]}, "agreement": "The functionals agree on the sign at 300 °C, where they differ by up to 1.12 eV, or 30% of its mean size."}, "H2O": "none"}, "decomposition_in_the_gas": {"method": "Single points in Gaussian bases in our DFT code, on PBE0-D3(BJ) structures, for the single steps that a search with the learned potential OrbMol-v2 found likeliest. Saddles have transition-state theory's rates, and bonds that break without one a ceiling, from rejoining at every collision. The rates are for 10 Pa of the vapour in 100 Pa of N2, and are forward ones alone, so less is lost where the products rejoin. Surfaces, chains and routes of several steps aren't counted, and can be far faster. Against 5 measured rates of silanes' and aluminium alkyls' eliminations at high pressure, the rates were off by a mean factor of 18.1 in ωB97M-V, 19.8 in PBE0-D3(BJ) and 86.0 in r²SCAN-D4. As free-energy barriers, in ωB97M-V, 8 differences between them of over 0.2 eV (0.68 on average) were 29% off, and 100% had the right sign. So ωB97M-V missed our pass mark (tenfold, with differences under 50% off and 85% right in sign). No transition metal's rate was checked, nor the slowing at low pressure. These rates aren't in the simulation.", "RhCp(CO)2": {"fastest_at_400_°C": "RhCp(CO)2 → RhCp(CO) + CO", "log10 of a ceiling on the calculated channels' forward rate per second at 200, 300 and 400 °C": {"ωB97M-V": [-5.1, -1.1, 1.8], "PBE0-D3(BJ)": [-8.3, -3.7, -0.5], "r²SCAN-D4": [-9.8, -5.0, -1.6], "ωB97M(2)": [-7.9, -3.4, -0.2], "CCSD(T)": [-7.0, -2.6, 0.5]}}, "H2O": {"fastest_at_400_°C": "H2O → OH + H", "log10 of a ceiling on the calculated channels' forward rate per second at 200, 300 and 400 °C": {"ωB97M-V": [-45.4, -36.0, -29.4], "PBE0-D3(BJ)": [-44.1, -35.0, -28.5], "r²SCAN-D4": [-44.1, -34.9, -28.5], "ωB97M(2)": [-45.7, -36.3, -29.6], "CCSD(T)": [-45.7, -36.3, -29.6]}}}}, "simulated_growth": {"about": "Simulated every 25 °C. Growth is the metal's atoms a nm² in the last cycle, and counts from 0.15. It's unlimited, as in chemical vapour deposition, if it's over 30 or if a dose of the precursor by itself still deposits over a quarter as much after 200 to 1,900 s of it, on the shared steps, which lack any traps or routes that this cycle's add. That deposit may then still be changing, by tenfold or more. What one reactant deposits otherwise is named at about that share, and etching is a net loss of the metal. Such rates assume an endless supply of gas. Self-limited growth needn't be saturated, since the cycle may clear the residues that stop a reactant by itself. A window is where growth is self-limited, the metal's share of the deposit is within 9 at.% of the film's, the precursor doesn't go on depositing with its residues, and no foreign solid is named. One is named only if it's favoured at the end of every dose (in unlimited growth, of the precursor's), among the elements and the incomplete set of compounds, nearly all binary, that were calculated. The face also has to hold over one atom a nm² of each of its foreign elements, even if only in whole ligands, so a solid may be favoured within a window too. Of several, the one that gains most for each of its atoms is named, though another may be more stable. Where the cycles swing, and no solid passes that test in all of them, one that passes it in over half of them is named. Wherever growth passed those tests as self-limited, up to five cycles were also run with the precursor's dose 100 times as long, and likewise with that of any co-reactant with Al or Zn. The precursor's part of a deposit is its metal, and that co-reactant's is all the rest. Unless that part was then under 4.5 atoms a nm², or under 7.5 times the usual growth, whole runs followed with the dose 10 and 100 times as long, and one that swings gives its mean. A rise from one length to the next is steep if each usual dose's length adds over 0.15 atoms a nm², and over a quarter of the usual growth. Growth doesn't count as self-limited where that part passes 45 atoms a nm² (80 for the precursor on a metal, with a co-reactant of Si or B, or with one of Al or Zn where the precursor alone deposits under 0.15) with or after a steep rise, even if it then levels off. Where the hundredfold dose gave under 45, but over 13.5 and over 22.5 times the usual growth, a dose 1,000 times as long was run too, which counts only if its own rise is steep. All those runs start from the clean face, which a longer dose can poison sooner, so a rise can be missed. The amounts are given up to 400 °C, and not for the further runs. All four functionals put every checked deposition from a halide, a carbonyl or RuO4 too far uphill, by about half of its enthalpy's mean size, so a lack of growth, or etching, may be false even where they agree.", "doubt": "The precursor's carbon has no sink in the model's main runs, so any that stays shuts the face, and limits the growth by assumption. A lack of deposition by the precursor alone, or a window's upper end, is therefore no sign that it's stable. In the other limit, if its carbon can also become graphite with no barrier, which may be too easy, the precursor alone first goes on depositing at 400 °C in rev-vdW-DF2. Only bare C atoms and chains become graphite, so any other fragments can jam the face, and delay that by over 100 K. At 400 to 425 °C in r²SCAN+rVV10 the cycles don't settle, but swing, and their mean is given. Such swings need the model's uniform layer, and may not be real.", "rev-vdW-DF2": {"outcomes": {"50 to 375 °C": "no growth of Rh, with solid C favoured", "400 °C": "self-limited growth, with solid C favoured", "425 to 650 °C": "self-limited growth"}, "°C": [100, 150, 200, 250, 300, 350, 400], "Rh in a cycle": [0.12, 0, 0, 0, 0, 0.013, 1.1], "Rh from the precursor alone, with no sink for its carbon": [0.02, 0, 0, 0, 0, 0, 0], "Rh from the precursor alone, if its residues can form solids, and its carbon graphite, with no barrier": [0.02, 0, 0, 0, 0, 0.008, 0.45], "still_changing_in_the_last_cycle": "125 °C", "earlier_cycles_that_did_grow_where_the_last_doesn't,_if_ten_or_more": {"100 °C": 36, "125 °C": 50, "150 °C": 10}, "where_the_layer_swings_from_cycle_to_cycle_so_that_the_last_ones'_mean_is_given": "400 °C", "C left in broken ligands by its first dose": [4.9, 9.7, 20, 20, 20, 20, 20], "at_375_°C_where_the_cycles_give_no_growth": {"left_on_each_nm2": {"O*": 7.9, "CCHCHC*": 4.1, "CCHCHCHC*": 0.26}, "most_limiting_step": "CHCHC* → CHC* + CH*, in the dose and purge of H2O. Its barrier on the bare face is 1.14 eV. Made ten times faster both ways, it raises the growth a few cycles later from 0.071 to 0.14, the most of 30 tried that pile up no residue. Over the last 20 of 200 more cycles the mean growth is 0.17 with that haste, and 0.071 without."}}, "r²SCAN+rVV10": {"outcomes": {"50 °C": "no growth of Rh", "75 to 375 °C": "no growth of Rh, with solid C favoured", "400 °C": "self-limited growth, with solid C favoured", "425 to 650 °C": "self-limited growth"}, "°C": [100, 150, 200, 250, 300, 350, 400], "Rh in a cycle": [0.1, 0, 0, 0, 0, 0, 0.16], "Rh from the precursor alone, with no sink for its carbon": [0, 0.028, 0, 0, 0, 0, 0], "Rh from the precursor alone, if its residues can form solids, and its carbon graphite, with no barrier": [0, 0.028, 0, 0, 0, 0, 0.37], "earlier_cycles_that_did_grow_where_the_last_doesn't,_if_ten_or_more": {"125 °C": 17}, "where_the_layer_swings_from_cycle_to_cycle_so_that_the_last_ones'_mean_is_given": "400 to 425 °C", "C left in broken ligands by its first dose": [4.1, 7.7, 10, 20, 20, 20, 20], "at_375_°C_where_the_cycles_give_no_growth": {"left_on_each_nm2": {"O*": 8.2, "CCHCHC*": 2.8, "CCHCHCHC*": 1.5}, "most_limiting_step": "CHCHC* → CHC* + CH*, in the dose and purge of H2O. Its barrier on the bare face is 1.19 eV. Made ten times faster both ways, it raises the growth a few cycles later from 0.0053 to 0.017, the most of 17 tried that pile up no residue. Over the last 20 of 200 more cycles the mean growth is 0.038 with that haste, and 0.0072 without."}}, "optB88-vdW": {"outcomes": {"50 °C": "no growth of Rh", "75 °C": "self-limited growth, with solid C favoured", "100 to 375 °C": "no growth of Rh, with solid C favoured", "400 °C": "self-limited growth, with solid C favoured", "425 to 650 °C": "self-limited growth"}, "°C": [100, 150, 200, 250, 300, 350, 400], "Rh in a cycle": [0, 0, 0, 0, 0, 0.018, 1.0], "Rh from the precursor alone, with no sink for its carbon": [0.024, 0, 0, 0, 0, 0, 0], "Rh from the precursor alone, if its residues can form solids, and its carbon graphite, with no barrier": [0.024, 0, 0, 0, 0, 0.0084, 0.31], "earlier_cycles_that_did_grow_where_the_last_doesn't,_if_ten_or_more": {"100 °C": 28, "125 °C": 10}, "where_the_layer_swings_from_cycle_to_cycle_so_that_the_last_ones'_mean_is_given": "400 °C", "C left in broken ligands by its first dose": [1.4, 14, 20, 20, 20, 20, 20], "at_50_°C_where_the_cycles_give_no_growth": {"left_on_each_nm2": {"CO*": 8.1, "O*": 4.0, "Rh(cyclo[CCHCHCHCH])(CO)2*": 0.45, "(Cp)*": 0.22}, "most_limiting_step": "None was found within a few cycles, but making H2O* → OH* + H* ten times faster both ways helps later. Over the last 20 of 200 more cycles the mean growth is 0.025 with that haste, and 0.014 without. No other step was followed so long."}}, "RPBE": {"outcomes": {"50 °C": "no growth of Rh", "75 to 300 °C": "no growth of Rh, with solid C favoured", "325 to 375 °C": "self-limited growth, with solid C favoured", "400 to 450 °C": "no growth of Rh, with solid C favoured", "475 to 625 °C": "self-limited growth, with solid C favoured", "650 °C": "self-limited growth"}, "°C": [100, 150, 200, 250, 300, 350, 400], "Rh in a cycle": [0, 0, 0, 0, 0.039, 0.54, 0.036], "Rh from the precursor alone, with no sink for its carbon": [0.016, 0.0086, 0, 0, 0, 0, 0], "Rh from the precursor alone, if its residues can form solids, and its carbon graphite, with no barrier": [0.016, 0.0086, 0, 0, 0.029, 0.75, 3.8], "C left in broken ligands by its first dose": [1.0, 8.2, 11, 13, 13, 13, 13], "at_300_°C_where_the_cycles_give_no_growth": {"left_on_each_nm2": {"O*": 4.0, "CCHCHC*": 3.4, "CCHCHCHC*": 0.52, "C*": 0.14}, "most_limiting_step": "C* + O* → CO*, in the dose and purge of H2O. Its barrier on the bare face is 1.80 eV. Made ten times faster both ways, it raises the growth a few cycles later from 0.039 to 0.071, the most of 26 tried that pile up no residue. Over the last 20 of 200 more cycles the mean growth is 0.074 with that haste, and 0.039 without."}}, "rev-vdW-DF2, if every adsorbate crowds every other": {"50 °C": "no growth of Rh", "75 to 550 °C": "no growth of Rh, with solid C favoured", "575 to 600 °C": "self-limited growth, with solid C favoured", "625 to 650 °C": "self-limited growth"}}, "one_simulated_cycle": {"about": "The mean of the last 26 of the 100 cycles, which swing, of rev-vdW-DF2's simulation at 400 °C, on each nm². Only the largest amounts are given.", "doses": [{"dose": "RhCp(CO)2", "gases_given_off_less_taken_up": {"CO(g)": 2.2, "RhCp(CO)2(g)": -1.1, "H2(g)": 0.72, "CpH(g)": 0.059, "CO2(g)": 0.0093}, "left_after_its_purge": {"CCHCHC*": 3.4, "O*": 0.99, "CCHCHCHC*": 0.94}}, {"dose": "H2O", "gases_given_off_less_taken_up": {"H2(g)": 10, "H2O(g)": -8.3, "CO2(g)": 3.3, "CO(g)": 1.6}, "left_after_its_purge": {"CCHCHC*": 2.9, "C*": 1.2, "O*": 1.1, "CCHCHCHC*": 0.07}}]}, "simulated_window_up_to_400_°C": {"rev-vdW-DF2": "none", "r²SCAN+rVV10": "none", "optB88-vdW": "none", "RPBE": "none", "agreement": "No functional has one.", "rev-vdW-DF2, if every adsorbate crowds every other": "none", "self-limited growth, without the window's other conditions": {"rev-vdW-DF2": "400 °C", "r²SCAN+rVV10": "400 °C", "optB88-vdW": "75 and 400 °C", "RPBE": "325 to 375 °C"}}}